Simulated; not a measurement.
{"formula": "Cs2MoBrCl6", "space_group": "P-1", "property": "refractive index and optical absorption", "method": {"name": "r²SCAN+U+rVV10 by independent particles, moved to HSE06's gap, without excitons, local fields, phonons or spin–orbit coupling", "program": "dft", "known_error": "We have no test on magnets, and in our tests on 54 other crystals with direct gaps over 1.2 eV, it missed the refractive index measured below the gap by 3% on average."}, "notes": ["In a magnet one shift for all transitions is crude, and those within an ion's own shell, which colour many such crystals, are missing.", "The onsets share the error of HSE06's gap. In our one test on a magnet of a 4d or 5d metal HSE06's gap was about 2 eV wider than the measured one, and in 44 magnetic insulators of 3d metals it missed by 0.7 eV on average.", "The remaining notes are on the crystal's structure and ground state.", "A non-collinear magnetic order, of which none was calculated, may be lower.", "r²SCAN+U+rVV10 can choose the wrong magnetic order, or give one to a crystal that really has none."], "caution": "The crystal's structure or ground state is in some doubt; see the notes after the results.", "structure": {"cell": {"a": 5.9, "b": 7, "c": 8.686, "alpha": 109.25, "beta": 108.97, "gamma": 92.05}, "sites": [["Cs", "2i", 0.4049, 0.6318, 0.2802], ["Mo", "1a", 0, 0, 0], ["Br", "1g", 0, 0.5, 0.5], ["Cl", "2i", 0.1643, 0.2, 0.8746], ["Cl", "2i", 0.1844, 0.7227, 0.8819], ["Cl", "2i", 0.3583, 0.1243, 0.2645]], "relaxed_in": "r²SCAN+U+rVV10 (U = 2.7 eV on Mo)", "starting_structure": "a calculated one from the Alexandria database"}, "values": {"refractive_index_at_long_wavelengths": 2.14, "electronic_permittivity": 4.57, "refractive_index_at_589_nm": 2.14, "refractive_index_at_589_nm_by_polarisation": {"at 31° from b": 2.06, "at 27° from a": 2.14, "at 43° from c": 2.23}, "birefringence_at_long_wavelengths": 0.593, "birefringence_at_589_nm": 0.167, "abbe_number": null, "onset_of_direct_absorption_at_1_per_μm_eV": 1.24, "onset_above_band_gap_eV": 0.03, "onset_of_direct_absorption_at_10_per_μm_eV": 1.31, "direct_absorption_at_589_nm_per_μm": 8.8, "efficiency_of_an_ideal_solar_cell_0.5_μm_thick_by_direct_absorption_percent": 31.2}, "ground_state": {"method": "r²SCAN+U+rVV10", "program": "dft", "energy_above_hull_meV_per_atom": 117, "magnetic_order": "ferrimagnetic", "kind_of_order_is_decided_in_this_method": false}, "notes_on_the_results": {"notes": ["Every transition is moved up by 0.19 eV, which makes the least direct gap 1.21 eV, as in HSE06. That is also its band gap.", "The transition across r²SCAN+U+rVV10's least direct gap, at Γ, is forbidden or nearly so: its Kane energy 2|p|²/m is under 0.01 eV. The first transition at that point whose mean Kane energy is 1 eV or more lies 1.14 eV higher.", "Some polarisation reaches 1 per μm at 1.22 eV, and at 1.99 eV all of them do, a spread of 0.77 eV. The first polarisation lies at 44° from c and the last at 28° from b, 86° apart. In between, the strongest absorption falls back to 1.9 per μm, at 1.84 eV.", "Up to 8 eV, the mean ε₂, smoothed by 0.1 eV, has 6 peaks, of which the lowest in energy and the most prominent are 4.2 at 1.4 eV, 2.4 at 2.3 eV, 1.5 at 3.6 eV and 2.8 at 6.9 eV.", "Light of 589 nm lies above the direct gap, so the index there is the real part of a complex one, which we haven't tested and which can change fast with the wavelength. The mean index doesn't rise from 656 nm to 486, where it is 2.10 and 1.80, so it has no Abbe number.", "Sunlight (AM1.5G) offers 39.7 mA/cm² above the band gap of 1.21 eV, of which a film 500 nm thick on a mirror, with no reflection at its front, absorbs 37.2. With only the radiative loss of a perfect absorber with that gap, a film's efficiency would be 31.2%.", "The remaining notes are on the crystal's structure and ground state.", "The crystal's relaxation began in space group P1 with 10 atoms in the primitive cell, and ended within 0.03 Å of the higher symmetry of space group P-1.", "The magnetic order is undecided, since the lowest states are too close to rank with confidence.", "The gap depends on the order: in r²SCAN+U+rVV10 and on the same k-points, another state, with opposed spins and no net moment, has a gap that is 0.08 eV wider.", "The gap in r²SCAN+U+rVV10 may be too narrow, but a U on Mo or W can also open a gap in a crystal that is really a metal."]}, "run_times": {"this_property": ["HSE06 single point with band energies, 2 runs (10 atoms, 36 k-points, bands at 8 k-points, spin-polarised): 90 s to 1.9 min each on 16 vCPUs (Intel Xeon).", "PBEsol+U single point, 2 runs (10 atoms, 12 k-points, spin-polarised): 17 to 22 s each on 4 vCPUs (Intel Xeon).", "PBEsol+U search for the lowest filling of the orbitals (10 atoms, 12 k-points, spin-polarised, light settings): 89 s on 4 vCPUs (Intel Xeon).", "r²SCAN+U+rVV10 single point with independent-particle optics (10 atoms, 162 k-points, 102 bands, k·p interpolation between the k-points, spin-polarised): 87 s on 16 vCPUs (Intel Xeon).", "r²SCAN+U+rVV10 single point with independent-particle optics (10 atoms, 162 k-points, 1 k-point for the optics, 22 empty bands, spin-polarised): 1.9 min on 16 vCPUs (Intel Xeon).", "Together these used 1.9 vCPU-hours."]}}